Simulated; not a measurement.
{"formula": "Ni15Cu4Ga", "space_group": "P4/mmm", "property": "electric field gradients and quadrupole couplings", "method": {"name": "r²SCAN", "program": "our DFT code", "known_error": "In our tests on 74 crystals, none a known magnet or with a U, 83 quadrupole couplings lay typically 10% from the measured ones, but small ones can be far off, and in four salts with nearly degenerate d orbitals Fe's Mössbauer splittings were mostly 1.6 to 3 times too large."}, "notes": ["The gradients are for atoms at rest. Vzz is the tensor's principal value of largest size. A coupling is the size of eQVzz/h, for the isotope's tabulated quadrupole moment Q (Stone, IAEA, INDC(NDS)-0833, 2021). A site's number counts its element's sites in the structure's order.", "The gradients are those of the magnetic state, whose order, uneven filling of the orbitals or slight distortion can give a site a gradient or an asymmetry that the structure's symmetry forbids. Where it makes a site's atoms differ, the largest is given. An NQR line leaves out the hyperfine field of that order, which would split it.", "The remaining notes are on the crystal's structure and ground state.", "r²SCAN can give a metal moments that are too large, or that the real one lacks, and can choose the wrong order."], "caution": "Some of these results are doubtful; see the notes after them.", "structure": {"cell": {"a": 3.509, "c": 17.503}, "sites": [["Ni", "1a", 0, 0, 0], ["Ni", "2e", 0, 0.5, 0.5], ["Ni", "2g", 0, 0, 0.2013], ["Ni", "2g", 0, 0, 0.4006], ["Ni", "4i", 0, 0.5, 0.1018], ["Ni", "4i", 0, 0.5, 0.3009], ["Cu", "2h", 0.5, 0.5, 0.2015], ["Cu", "2h", 0.5, 0.5, 0.4003], ["Ga", "1c", 0.5, 0.5, 0]], "relaxed_in": "r²SCAN", "starting_structure": "a calculated one from the Materials Project"}, "values": {"sites": {"Ni1": {"Vzz_1e21_V_per_m2": -1.51, "asymmetry": 0.0, "isotope": "61Ni", "quadrupole_coupling_size_MHz": 5.92, "highest_NQR_line_MHz": 2.96}, "Ni2": {"Vzz_1e21_V_per_m2": 1.55, "asymmetry": 0.07, "isotope": "61Ni", "quadrupole_coupling_size_MHz": 6.06, "highest_NQR_line_MHz": 3.03}, "Ni3": {"Vzz_1e21_V_per_m2": 1.59, "asymmetry": 0.0, "isotope": "61Ni", "quadrupole_coupling_size_MHz": 6.21, "highest_NQR_line_MHz": 3.11}, "Ni4": {"Vzz_1e21_V_per_m2": 1.47, "asymmetry": 0.0, "isotope": "61Ni", "quadrupole_coupling_size_MHz": 5.77, "highest_NQR_line_MHz": 2.89}, "Ni5": {"Vzz_1e21_V_per_m2": -0.29, "asymmetry": 0.52, "isotope": "61Ni", "quadrupole_coupling_size_MHz": 1.13, "highest_NQR_line_MHz": 0.592}, "Ni6": {"Vzz_1e21_V_per_m2": 1.51, "asymmetry": 0.1, "isotope": "61Ni", "quadrupole_coupling_size_MHz": 5.9, "highest_NQR_line_MHz": 2.96}, "Cu1": {"Vzz_1e21_V_per_m2": -0.03}, "Cu2": {"Vzz_1e21_V_per_m2": 0.01}, "Ga": {"Vzz_1e21_V_per_m2": -0.44, "asymmetry": 0.0, "isotope": "69Ga", "quadrupole_coupling_size_MHz": 1.83, "highest_NQR_line_MHz": 0.915}}}, "ground_state": {"method": "r²SCAN", "program": "our DFT code", "energy_above_hull_meV_per_atom": 47, "magnetic_order": "ferromagnetic"}, "notes_on_the_results": {"notes": ["By Löwdin's projections, Cu1's d orbitals hold 9.73 electrons, and dxy + dx²−y² − (dxz + dyz)/2 − dz² is 0.00, with z along the axis of Vzz; Cu2's d orbitals hold 9.73 electrons, and dxy + dx²−y² − (dxz + dyz)/2 − dz² is 0.00, with z along the axis of Vzz. These counts move charge from anions to cations, so they compare only between sites with like neighbours, and to about 0.03 electron. A positive imbalance makes Vzz more positive, but uneven p orbitals, which aren't counted, often outweigh it.", "The gradient at Ni1, Ni2, Ni3, Ni4, Ni5 and Ni6 is less sure than the known error says. In our repeats of gradients over 0.3 × 10²¹ V/m² that passed our other checks, our DFT code's and VASP's sizes differed by over a quarter at 17 of 48 sites of Ni and 12 of 44 of Ir, against 4% of all others.", "At Ni1, Ni2, Ni3, Ni4, Ni5, Ni6 and Ga, a coarser mesh of k-points may change the gradient by up to a quarter, or by 0.04 × 10²¹ V/m² where it is small.", "At Cu1 the asymmetry comes out as 0.00, with Vzz along c, and 63Cu's coupling and highest NQR line as 0.142 and 0.071 MHz. Only Vzz is given as a value, and it shows only that the gradient is near zero, since in a metal so small a one may be mostly the k-mesh's noise.", "At Cu2 the asymmetry comes out as 0.00, with Vzz along c, and 63Cu's coupling and highest NQR line as 0.072 and 0.036 MHz. Only Vzz is given as a value, and it shows only that the gradient is near zero, since in a metal so small a one may be mostly the k-mesh's noise."]}, "run_times": {"this_property": ["Our DFT code, r²SCAN single point with electric field gradients, 2 runs (20 atoms, spin-polarised): 2.4 min (392 k-points) and 5.1 min (900 k-points) on 16 vCPUs (Intel Xeon).", "Our DFT code, r²SCAN single point (20 atoms, 968 k-points, spin-polarised): 4.5 min on 16 vCPUs (Intel Xeon).", "Together these used 3.2 vCPU-hours."]}}